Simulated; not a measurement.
{"formula": "Ni2CoO2(BO3)", "space_group": "Pbam", "property": "orbital make-up of the electronic states", "method": {"name": "r²SCAN+U (U = 2.4 eV on Ni and 2.3 eV on Co), with Löwdin's projections of the states", "program": "our DFT code", "known_error": "In our tests on eleven compounds of Cr to Ni, VASP's U, which acts on other orbitals than our DFT code's, gave the d states 1 to 9 points more of the valence edge, in one made the lowest empty state another band's, and moved the d states' centre up by up to 0.4 eV and the anion's p down by up to 0.6 in the five where those were compared, while another choice of orbitals often changes a share by 10 to 60% of itself."}, "notes": ["Our DFT code projects the states on free atoms' orbitals, made orthogonal by Löwdin's method, and our own script averages over energy, so counts and shares are approximate.", "A shell's centre is the mean energy of the middle 80% of its filled states, over all its element's atoms, and its marks are the means around their 10% and 90% points. Its count includes its share of the bonds, so a formally empty shell has one too.", "What a shell has below the lowest energy that is counted, as in the 2s bands of N, O and F, is left out, so its count can be short.", "Energies are from the valence-band top, and states are counted down to −12 eV. A shell may have gaps between its marks, so its centre is a mean and needn't be a level. Weight in a distant band can pull a mark far out, and the centre too.", "The U lowers the filled states of the shell that it acts on and raises the empty ones, so these figures depend on its size.", "The shares of the highest filled and the lowest empty state are means over any states that are degenerate with them. Those within 0.3 eV can differ, since a flatter band nearby can outweigh that state.", "The rest of the states lies in shells that aren't named, such as most elements' outer s, or in no orbital, as between the atoms. Most metals' empty p shells aren't projected on, so their neighbours' counts and shares take in part of that weight.", "The remaining notes are on the crystal's structure and ground state.", "In our tests on oxides of divalent Mn or Ni, the gap in r²SCAN with a U was mostly too narrow, by up to 1.8 eV.", "r²SCAN+U can choose the wrong magnetic order, or give one to a crystal that really has none."], "values": {"filled_shells": {"Ni 3d": {"electrons_per_atom": 8.2, "centre_eV": -2.96, "lower_mark_eV": -5.8, "upper_mark_eV": -1.3}, "Co 3d": {"electrons_per_atom": 7.1, "centre_eV": -2.82, "lower_mark_eV": -5.6, "upper_mark_eV": -1.1}, "B 2p": {"electrons_per_atom": 1.0, "centre_eV": -6.07, "lower_mark_eV": -7.5, "upper_mark_eV": -2.8}, "O 2p": {"electrons_per_atom": 5.1, "centre_eV": -4.14, "lower_mark_eV": -7.4, "upper_mark_eV": -1.2}}, "shares_within_0.3_eV_of_the_valence_band_top_percent": {"O 2p": 64, "Ni 3d": 26, "Co 3d": 8, "the rest": 3}, "shares_within_0.3_eV_of_the_conduction_band_bottom_percent": {"Co 3d": 72, "O 2p": 18, "Ni 3d": 2, "B 2p": 1, "the rest": 6}, "shares_of_the_highest_filled_state_percent": {"O 2p": 68, "Ni 3d": 28, "Co 3d": 3, "the rest": 2}, "shares_of_the_lowest_empty_state_percent": {"Co 3d": 77, "O 2p": 14, "B 2p": 1, "the rest": 8}, "other_spins_edge_below_the_valence_band_top_eV": 0.43, "other_spins_edge_above_the_conduction_band_bottom_eV": 0.15, "top_and_bottom_have_opposite_spins": false}, "structure": {"cell": {"a": 9.183, "b": 11.96, "c": 2.932}, "sites": [["Ni", "2a", 0, 0, 0], ["Ni", "2d", 0, 0.5, 0.5], ["Ni", "4g", 0.0031, 0.2795, 0], ["Co", "4h", 0.2412, 0.8876, 0.5], ["B", "4h", 0.233, 0.1391, 0.5], ["O", "4g", 0.1136, 0.8573, 0], ["O", "4g", 0.1239, 0.4212, 0], ["O", "4h", 0.1185, 0.6404, 0.5], ["O", "4h", 0.1552, 0.0397, 0.5], ["O", "4h", 0.1586, 0.2392, 0.5]], "relaxed_in": "r²SCAN+U (U = 2.4 eV on Ni and 2.3 eV on Co)", "starting_structure": "a guess, made by putting other elements into another crystal's structure, and relaxing or resizing it with learned potentials"}, "ground_state": {"method": "r²SCAN+U", "program": "our DFT code", "energy_above_hull_meV_per_atom": 0, "magnetic_order": "ferrimagnetic"}, "run_times": {"this_property": ["Our DFT code, r²SCAN+U single point with density of states (36 atoms, 81 k-points, 570-point k-mesh for the density of states, spin-polarised): 3.3 min on 16 vCPUs (AMD EPYC)."]}}